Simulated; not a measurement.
{"formula": "CaAgInF6", "space_group": "P4_2nm", "property": "second-order optical susceptibility", "method": {"name": "r²SCAN perturbation theory to third order, for the electrons at low frequency with the ions held", "program": "The DFT code, with our own scripts for the figures over directions", "known_error": "In our tests on 17 crystals with gaps over 1.5 eV in r²SCAN, a main entry was typically 15% from the one measured with infrared light and at worst 3 times it, in NaNO₂, and small entries were far rougher."}, "notes": ["The response has local fields but no excitons, and keeps r²SCAN's own gap, which is about 2.5 eV on its k-mesh, though a mesh can miss the band edges.", "d is half of χ⁽²⁾, in Voigt's notation with x, y and z along a, b and c. Symmetry, and Kleinman's at low frequency, gives the entries that aren't listed, and all change sign in the inverted crystal.", "A powder's d is Kurtz and Perry's root mean square over orientations, which ignores phase matching. The largest d is a size, without its sign.", "Miller's ratio is the powder's d over the cube of the mean linear susceptibility.", "The remaining notes are on the crystal's structure and ground state.", "r²SCAN puts Cu's and Ag's filled d levels too high, so such a compound's gap is typically 1 to 2 eV too narrow, and can close."], "values": {"powder_d_pm_per_V": 0.7, "largest_d_with_pump_and_harmonic_polarised_alike_pm_per_V": 0.81, "light_polarised_for_that_d": "at θ = 56° from z, at any φ", "d_pm_per_V": {"d31": -0.74, "d33": 0.2}, "refractive_indices_for_light_polarised": {"across c": 1.503, "along c": 1.532}, "miller_ratio_pm_per_V": 0.328}, "structure": {"cell": {"a": 5.205, "c": 10.516}, "sites": [["Ag", "2a", 0, 0, 0], ["Ca", "2a", 0, 0, 0.3303], ["In", "2a", 0, 0, 0.6659], ["F", "4c", 0.1777, 0.1777, 0.51], ["F", "4c", 0.1974, 0.1974, 0.8078], ["F", "4c", 0.2182, 0.2182, 0.179]], "relaxed_in": "r²SCAN", "starting_structure": "a calculated one from the Alexandria database"}, "ground_state": {"method": "r²SCAN", "program": "dft", "energy_above_hull_meV_per_atom": 37, "magnetic_order": "none"}, "run_times": {"this_property": ["r²SCAN DFPT Raman tensors and χ⁽²⁾ with their ground state (18 atoms, 75 k-points, further k-points of its own for the field's response): 82 s on 16 vCPUs (AMD EPYC)."]}}